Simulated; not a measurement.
{"formula": "BaMg4Si3", "space_group": "P4/mmm", "property": "relaxed structure and formation energy", "method": {"name": "r²SCAN", "program": "dft", "known_error": "On alloys and other crystals with few anions or none in our tests, it missed measured formation enthalpies by 0.05 eV per atom and volumes by 1.5% on average."}, "notes": ["A learned potential took the relaxation's first steps, and DFT finished it. No distortion of lower symmetry was looked for, except any that an order of spins or orbitals brings, so the crystal may be unstable against one.", "The hull is built from a list of measured and predicted phases of these elements, in the same method. Most of those were relaxed by a learned potential and then loosely by DFT, which in a few left the potential's cell as it was.", "The states at the Fermi level are averaged over about 0.1 eV.", "A label such as Si1 counts that element's sites, in the structure's order.", "The formation energy is relative to bcc Ba, hcp Mg and diamond Si.", "Our list of phases has no other structure of this formula, so none was compared."], "structure": {"cell": {"a": 4.61, "c": 8.593}, "sites": [["Ba", "1a", 0, 0, 0], ["Mg", "4i", 0, 0.5, 0.3176], ["Si", "1b", 0, 0, 0.5], ["Si", "2h", 0.5, 0.5, 0.1427]], "relaxed_in": "r²SCAN", "before_relaxation": {"source": "a measured one from the Crystallography Open Database", "space_group": "P4/mmm", "cell": {"a": 4.611, "c": 8.615}, "sites": [["Ba", "1a", 0, 0, 0], ["Mg", "4i", 0, 0.5, 0.3176], ["Si", "1b", 0, 0, 0.5], ["Si", "2h", 0.5, 0.5, 0.1427]]}}, "values": {"formation_energy_eV_per_atom": -0.339, "energy_above_hull_meV_per_atom": 0, "cohesive_energy_eV_per_atom": 3.2, "band_gap_eV": 0.0, "states_at_fermi_level_per_eV_per_atom": 0.11, "unenhanced_sommerfeld_coefficient_mJ_per_K2_per_mol_of_atoms": 0.25, "density_g_per_cm3": 2.9, "volume_Å3_per_atom": 22.82, "magnetic_order": "none", "dimensions_of_bonding": 3, "is_polar": false, "nearest_neighbours_Å": {"Si–Si": 2.45, "Mg–Si": 2.75, "Ba–Si": 3.48}, "neighbours": {"Ba": "8 Si at 3.48 Å and 8 Mg at 3.57 Å", "Mg": "4 Si (2 at 2.75 and 2 at 2.79 Å), 5 Mg (1 at 3.13 and 4 at 3.26 Å) and 2 Ba at 3.57 Å", "Si1": "8 Mg at 2.79 Å [cube]", "Si2": "1 Si at 2.45 Å, 4 Mg at 2.75 Å and 4 Ba at 3.48 Å"}, "lowest_mixture_of_other_formulas": [{"formula": "BaMg2Si2", "space_group": "I4/mmm", "share_of_atoms": 0.625, "formation_energy_eV_per_atom": -0.403, "structure_is_from": "the Materials Project"}, {"formula": "Mg2Si", "space_group": "Fm-3m", "share_of_atoms": 0.375, "formation_energy_eV_per_atom": -0.204, "structure_is_from": "the Materials Project"}], "energy_above_that_mixture_meV_per_atom": -11}, "measured": ["Measured at an unlisted temperature: a = 4.611 Å and c = 8.615 Å (Zürcher et al., Inorganic Chemistry, 1999; COD 4322259). The relaxed volume is 0.3% smaller. In the measured cell, the relaxed fractional coordinates put every atom within 0.01 Å of its measured place.", "Measured: volume 22.90 Å³/atom (293 K, diffraction)."], "notes_on_the_results": {"notes": ["The relaxed crystal is itself among the listed phases, one from the Materials Project, and the Materials Project or the COD lists a sample in its space group.", "No moments survive from a start with parallel spins.", "It has no gap, as the valence and conduction bands overlap, by at least 0.38 eV."]}, "run_times": {"relaxation_and_ground_state": ["r²SCAN single point, 4 runs (8 atoms): from 3 s (192 k-points, light settings) to 13 s (75 k-points, spin-polarised) on 4 vCPUs, summing to 37 s.", "r²SCAN relaxation (8 atoms, 192 k-points, 4 steps): 20 s on 4 vCPUs (AMD EPYC).", "r²SCAN single point with band energies, 2 runs (8 atoms, 294 k-points): 5 s (bands at 13 k-points) and 10 s (bands at 126 k-points) on 4 vCPUs (AMD EPYC).", "r²SCAN single point with band energies (8 atoms, 294 k-points, bands at 370 k-points): 5 s on 16 vCPUs (AMD EPYC).", "Together these used 6.1 vCPU-minutes."]}}